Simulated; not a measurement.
{"series": "Core levels after adsorption of H2S and the thiols, RSH, on Ru(0001), with a full layer of H in fcc hollows", "what_changes": "the group R", "about": "These values are gathered from the members' own records, and the series may have further members that aren't given here. A pair of members is compared in the methods that have both. The methods disagree on it if two put it in opposite orders, each by more than any stated margin, and it's otherwise too close to tell if one is within that margin. Signs are counted likewise. A percentage is null where the mean size is within the margin. Agreement between methods doesn't show that they're right.", "quantities": [{"quantity": "S 2p3/2 binding energy from the Fermi level, in eV", "methods_and_checks": ["Plane-wave PAW DFT in VASP 6.6.1, as the difference of total energies with and without a core hole, corrected on a surface for the hole's periodic images. Each functional takes the same structure, which r²SCAN+rVV10 in our DFT code relaxed, mostly from a learned potential's proposal. Each element's binding energies are tied to one measured line, so the functionals' agreement on their size shows little, and it's their changes between members that test them. The runs have a frozen core, and on our test molecules r²SCAN's 2p shifts of Al, Si, P and S were on average 6 to 7% larger than all-electron PySCF's, by up to 0.6 eV, and some metals' were off by as large a share or more. A small shift whose initial- and final-state parts nearly cancel can be off by a larger one. A member with unlike atoms of an element gives the sort that its note names. Unless the quantity names an element, that atom can be of another element from one member to the next, as the one that binds comes first. Outside metals each face has its own zero, its vacuum level, so a change of binding energy between faces includes that of their potentials, and spectra wouldn't show it as it stands. Members can differ in their site and coverage, and their own records have the known errors."], "members": [{"member": "HexSH", "note": "2p3/2 of S in HexSH (which has no bond to the surface), bonded to H and C; its sort is unchecked against measurements", "r²SCAN": 162.87, "RPBE": 162.88, "PBEsol": 162.85}, {"member": "PhSH", "note": "2p3/2 of S in PhSH (which has no bond to the surface), bonded to H and C; its own record has a doubt; its sort is unchecked against measurements", "r²SCAN": 163.33, "RPBE": 163.33, "PBEsol": 163.31}], "agreement": {"margin": 0.1, "all methods": {"on_each_member's_sign": {"agree": 2, "disagree": 0}, "on_each_pair's_order": {"agree": 1, "disagree": 0}}, "RPBE against r²SCAN": {"on_each_member's_sign": {"agree": 2, "disagree": 0}, "on_each_pair's_order": {"agree": 1, "disagree": 0}, "mean_difference": 0.005, "mean_absolute_difference_as_percent_of_the_mean_size": 0.0, "mean_absolute_difference_in_changes_between_members_as_percent_of_their_mean_size": 2.2}, "PBEsol against r²SCAN": {"on_each_member's_sign": {"agree": 2, "disagree": 0}, "on_each_pair's_order": {"agree": 1, "disagree": 0}, "mean_difference": -0.02, "mean_absolute_difference_as_percent_of_the_mean_size": 0.0, "mean_absolute_difference_in_changes_between_members_as_percent_of_their_mean_size": 0.0}}}, {"quantity": "C 1s binding energy from the Fermi level, in eV", "methods_and_checks": ["Plane-wave PAW DFT in VASP 6.6.1, as the difference of total energies with and without a core hole, corrected on a surface for the hole's periodic images. Each functional takes the same structure, which r²SCAN+rVV10 in our DFT code relaxed, mostly from a learned potential's proposal. Each element's binding energies are tied to one measured line, so the functionals' agreement on their size shows little, and it's their changes between members that test them. The runs have a frozen core, and on our test molecules r²SCAN's 2p shifts of Al, Si, P and S were on average 6 to 7% larger than all-electron PySCF's, by up to 0.6 eV, and some metals' were off by as large a share or more. A small shift whose initial- and final-state parts nearly cancel can be off by a larger one. A member with unlike atoms of an element gives the sort that its note names. Unless the quantity names an element, that atom can be of another element from one member to the next, as the one that binds comes first. Outside metals each face has its own zero, its vacuum level, so a change of binding energy between faces includes that of their potentials, and spectra wouldn't show it as it stands. Members can differ in their site and coverage, and their own records have the known errors."], "members": [{"member": "HexSH", "note": "1s of C in HexSH (which has no bond to the surface), bonded to 2 H, C and S; its sort is unchecked against measurements", "r²SCAN": 285.07, "RPBE": 285.09, "PBEsol": 285.06}, {"member": "PhSH", "note": "1s of C in PhSH (which has no bond to the surface), bonded to 2 C and S; its own record has a doubt; its sort is unchecked against measurements", "r²SCAN": 285.08, "RPBE": 285.02, "PBEsol": 285.13}], "agreement": {"margin": 0.1, "all methods": {"on_each_member's_sign": {"agree": 2, "disagree": 0}, "on_each_pair's_order": {"agree": 0, "disagree": 0, "too_close_to_tell": 1}}, "RPBE against r²SCAN": {"on_each_member's_sign": {"agree": 2, "disagree": 0}, "on_each_pair's_order": {"agree": 0, "disagree": 0, "too_close_to_tell": 1}, "mean_difference": -0.02, "mean_absolute_difference_as_percent_of_the_mean_size": 0.0, "mean_absolute_difference_in_changes_between_members_as_percent_of_their_mean_size": null}, "PBEsol against r²SCAN": {"on_each_member's_sign": {"agree": 2, "disagree": 0}, "on_each_pair's_order": {"agree": 0, "disagree": 0, "too_close_to_tell": 1}, "mean_difference": 0.02, "mean_absolute_difference_as_percent_of_the_mean_size": 0.0, "mean_absolute_difference_in_changes_between_members_as_percent_of_their_mean_size": null}}}]}